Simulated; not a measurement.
{"formula": "NaI·2H2O", "space_group": "P-1", "property": "lattice thermal conductivity", "of": {"temperature_K": 300}, "method": {"name": "the phonons' Boltzmann equation with three-phonon, four-phonon and isotope scattering, and wave-like tunnelling between branches, on forces from r²SCAN+rVV10", "program": "The DFT code, phono3py 4.13 and FourPhonon 1.3, with our own scripts for the force constants", "known_error": "In our tests near 300 K, some in PBEsol, crystals that were too anharmonic for this method or had imaginary modes came out at 0.3 to 4 times the measured value."}, "notes": ["Wavevectors q are in the reciprocal axes of the conventional cell.", "The values leave out spin–orbit coupling.", "The remaining notes are on the crystal's structure and ground state.", "The gap in r²SCAN+rVV10 is typically 20 to 30% too narrow, by our tests.", "With spin–orbit coupling a gap in r²SCAN+rVV10 is usually too narrow, so it needn't be nearer the real one than the gap without."], "caution": "Some of these results are doubtful; see the notes after them.", "structure": {"cell": {"a": 5.857, "b": 7.066, "c": 7.076, "alpha": 109.6, "beta": 98.53, "gamma": 114.44}, "sites": [["Na", "2i", 0.1815, 0.3588, 0.0176], ["O", "2i", 0.2172, 0.7195, 0.2126], ["O", "2i", 0.3802, 0.5133, 0.7894], ["H", "2i", 0.2049, 0.7603, 0.3552], ["H", "2i", 0.2862, 0.3893, 0.6453], ["H", "2i", 0.34, 0.6322, 0.7825], ["H", "2i", 0.3861, 0.8458, 0.2298], ["I", "2i", 0.1318, 0.8768, 0.7223]], "relaxed_in": "r²SCAN+rVV10", "starting_structure": "a measured one from the Crystallography Open Database"}, "values": {"conductivity_W_per_m_K": null}, "ground_state": {"method": "r²SCAN+rVV10", "program": "dft", "energy_above_hull_meV_per_atom": 0, "magnetic_order": "none"}, "notes_on_the_results": {"notes": ["The conductivity isn't settled, since the calculation gives its phonons a mean width of 38.2% of their frequencies, counting none as over 100%, which is too wide for the method, whose limit is 8%. That width may be the method's error, since the crystal has stiff bonds, with phonons up to 3648 cm⁻¹, and where such bonds swing, as in a molecular ion, this method can overstate four-phonon scattering. Without four-phonon scattering, whose calculated rates are unsure once they are so high, the mean width would be 4.6%. The fitted force constants give no imaginary phonon.", "Much of the heat would pass by tunnelling between modes, which this method overestimates in a crystal of weakly bound layers, chains or molecules. The solution itself came to 2.50 W/(m K), as a mean over directions. That and the figures below may be far off, and count as no values. In our tests, crystals that were too anharmonic mostly came out at 0.4 to 0.9 times their measured conductivities, but CuI at 4 times. The force constants were fitted to the forces in 142 randomly displaced supercells, with Born charges found by perturbation theory with r²SCAN.", "By direction, the solution came to 1.80 W/(m K) along a, 2.51 along b and 2.70 along c, and its principal values are 1.67, 2.44 and 3.38. The lowest lies 20° from a. The lowest isn't settled, since much of it is tunnelling between modes, which this method overestimates across weakly bound layers or chains.", "The heat capacity is 1.77 MJ/(m³ K). In displacements as large as classical thermal motion's, the cubic forces are 23% of the harmonic ones. The strongest bonds set that figure, which says little of a loosely held atom. Over all the modes, most of which carry little heat, the phonons' widths are on average 38.2% of their frequencies, and would be 4.6% without four-phonon scattering. Four-phonon collisions make 53% of the scattering of those that carry the heat.", "Half of the heat is carried by phonons below 25 cm⁻¹, and nine tenths below 51, in a spectrum that reaches 3648 and whose widest gap runs from 1642 to 3525. Half is carried by free paths of over 14 nm, in modes that hold 0.39% of the heat capacity. Half is carried by phonons that are faster than 1.7 km/s, and half by those that live longer than 7.9 ps. These medians follow whichever modes still carry the heat, so more scattering can raise them.", "By frequency, 27% of the heat is carried below 20 cm⁻¹, and from there, in steps of 10 cm⁻¹, the shares are 41, 16, 6, 4 and 2%, with 5% above 70. By branch, counted from the lowest at each wavevector, the first 6 carry 25, 30, 34, 2, 1 and 4%, and the other 42 together 5%.", "These are the 8 modes with the largest shares of the heat on this mesh of 441 wavevectors, each with its number of equivalent wavevectors, its frequency, speed and lifetime, and their joint share: branch 3 at q = (0, 1/7, −1/7), ×2, 25 cm⁻¹, 2.9 km/s, 20 ps, 5.9%; branch 3 at q = (0, 0, 1/7), ×2, 23 cm⁻¹, 3.0 km/s, 16 ps, 5.1%; branch 3 at q = (0, 1/7, 0), ×2, 25 cm⁻¹, 3.0 km/s, 16 ps, 4.7%; branch 3 at q = (1/9, 0, −1/7), ×2, 28 cm⁻¹, 3.2 km/s, 13 ps, 4.2%; branch 3 at q = (1/9, 0, 0), ×2, 22 cm⁻¹, 2.9 km/s, 12 ps, 3.2%; branch 2 at q = (1/9, 0, −1/7), ×2, 14 cm⁻¹, 1.9 km/s, 21 ps, 2.4%; branch 2 at q = (1/9, 0, 0), ×2, 12 cm⁻¹, 1.9 km/s, 18 ps, 2.0%; branch 2 at q = (1/9, −1/7, 0), ×2, 13 cm⁻¹, 1.7 km/s, 21 ps, 2.0%. The modes nearest Γ also stand for the longer waves that the mesh misses, so their shares, and those of the lowest frequencies, depend on the mesh. The four-phonon rates are sampled at random, so the lifetime and share of a mode that is scattered mostly that way can be far off.", "It would be 25% higher without four-phonon scattering, the same with one isotope of each element, and the same by relaxation times, which treat every collision as resisting the flow. Tunnelling between modes gives 83% of it, or 2.1 W/(m K), which is left out of the shares of the heat above. Our own correction for the longest sound waves, which phono3py's mesh samples poorly, gives 4% of the conductivity. In grains of 100 nm, whose walls scatter every phonon, it is 2.42 W/(m K), or 97% as much. That includes 2.1 W/(m K) of tunnelling, which was calculated again with the walls' scattering added to the modes' widths. Of the heat in those grains, tunnelling aside, half is carried below 25 cm⁻¹ and nine tenths below 57, and the lowest three branches carry 85%. Tunnelling isn't calculated again for the mean values without four-phonon scattering and with one isotope of each element, but is held at 2.1 W/(m K).", "By the fitted force constants, the lowest optical mode at Γ is 46 cm⁻¹, with 91% of its kinetic energy on I; and the lowest mode of the waves that double the cell, at q = (0, 0, 1/2), is 28 cm⁻¹, moving the atoms mostly along a, with 68% of its kinetic energy on I, 18% on O and 12% on Na. Under 40 cm⁻¹ the fit can be off by tens of cm⁻¹, and can hide a weak instability. A mode can be low because its atoms are heavy, so these shares needn't show which atom is held most loosely.", "At 300 K its phonons are strongly damped. Heat then also shifts their frequencies, which is left out, and can change the value by a third or more. The widths and the four-phonon share may be too high, and the conductivity too low, since the crystal has stiff bonds, with phonons up to 3648 cm⁻¹, and where such bonds swing, as in a molecular ion, this method can overstate four-phonon scattering. Hydrogen's zero-point motion is large, and its effect on the force constants is left out. In our test, r²SCAN gave LiH 1.5 times its measured conductivity, and NaH 3 times a pressed pellet's.", "A separate calculation of its harmonic spectrum, by frozen waves, found no imaginary mode at its own wavevectors."]}, "run_times": {"this_property": ["Drawing of randomly displaced supercells: 3 s on 4 vCPUs (AMD EPYC).", "r²SCAN+rVV10 single point, 136 runs: from 5 s (64 atoms, 3 k-points) to 13 s (80 atoms, 6 k-points) on 16 vCPUs (AMD EPYC), summing to 18 min.", "r²SCAN+rVV10 single point, 10 runs: from 11 s (64 atoms, 2 k-points) to 15 s (48 atoms, 4 k-points) on 4 vCPUs (AMD EPYC), summing to 2.1 min.", "r²SCAN DFPT permittivity and Born charges with their ground state (16 atoms, 48 k-points, further k-points of its own for the field's response): 15 s on 16 vCPUs (AMD EPYC).", "phono3py and FourPhonon, phonon Boltzmann transport with three-phonon scattering and randomly sampled four-phonon processes, after a fit of force constants to given forces (16 atoms, 441 three-phonon q-points): 7.7 min on 16 vCPUs (AMD EPYC).", "Together these used 7.1 vCPU-hours."]}}